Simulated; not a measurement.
{"formula": "KLiPuBr5", "space_group": "C2/c", "property": "relaxed structure and formation energy", "method": {"name": "r²SCAN+U (U = 1 eV on Pu)", "program": "dft", "known_error": "On 18 oxides and halides of Np and Pu in our tests, each left out of the fit of its elements' energies, it missed measured formation enthalpies by 0.04 eV per atom on average, but, partly against estimated enthalpies, it put some halides 0.05 to 0.27 too low."}, "notes": ["A learned potential took the relaxation's first steps, and DFT finished it. No distortion of lower symmetry was looked for, except any that an order of spins or orbitals brings, so the crystal may be unstable against one.", "The values with spin–orbit coupling rest on a further run, with no atom moved and the spins started along c. All the others leave it out.", "The hull is built from a list of measured and predicted phases of these elements, in the same method. Most of those were relaxed by a learned potential and then loosely by DFT, which in a few left the potential's cell as it was.", "The energies of the metals with a U, and of O₂, F₂ and Cl₂, each have a shift that is fitted to measured formation enthalpies.", "The density takes Pu's mass number as 244.", "A label such as Br1 counts that element's sites, in the structure's order.", "The formation energy is relative to bcc K, bcc Li, Pu's fitted energy and solid Br₂.", "Our list of phases has no other structure of this formula, so none was compared.", "The moments on plutonium are the spins alone, without the orbital moment, which opposes the spin and is usually as large or larger. The real moments on plutonium, and their order, may be quite different, or they may vanish. With five 5f electrons plutonium's real moment is about 1 μB at most, and with six it is zero, so a larger spin here doesn't mean a larger real moment.", "Plutonium has no stable isotope, so this crystal is radioactive.", "The formation energy isn't corrected for spin–orbit coupling.", "In our tests on NpO₂ and PuO₂, the gap in r²SCAN+U was 0.9 to 1.4 eV too narrow (against the measured gaps in McCleskey et al., J. Appl. Phys. 113, 013515, 2013).", "With spin–orbit coupling a gap in r²SCAN+U is usually too narrow, so it needn't be nearer the real one than the gap without.", "r²SCAN+U can choose the wrong magnetic order, or give one to a crystal that really has none."], "caution": "Some of these results are doubtful; see the notes after them.", "structure": {"cell": {"a": 9.257, "b": 12.662, "c": 10.548, "beta": 112.93}, "sites": [["K", "4e", 0, 0.3605, 0.25], ["Li", "4e", 0, 0.6906, 0.25], ["Pu", "4a", 0, 0, 0], ["Br", "4e", 0, 0.0974, 0.25], ["Br", "8f", 0.1261, 0.1996, 0.6228], ["Br", "8f", 0.1837, 0.4314, 0.9386]], "relaxed_in": "r²SCAN+U (U = 1 eV on Pu)", "before_relaxation": {"source": "a calculated one from the Alexandria database", "space_group": "C2/c", "cell": {"a": 9.364, "b": 12.757, "c": 10.673, "beta": 113.35}, "sites": [["K", "4e", 0, 0.3548, 0.25], ["Li", "4e", 0, 0.6913, 0.25], ["Pu", "4a", 0, 0, 0], ["Br", "4e", 0, 0.0888, 0.25], ["Br", "8f", 0.121, 0.2004, 0.6176], ["Br", "8f", 0.1849, 0.4341, 0.9324]]}}, "values": {"formation_energy_eV_per_atom": -1.918, "energy_above_hull_meV_per_atom": 32, "band_gap_eV": 1.95, "gap_is_direct": true, "least_direct_gap_eV": 1.95, "density_g_per_cm3": 4.02, "volume_Å3_per_atom": 35.58, "magnetic_order": "ferromagnetic", "kind_of_order_is_decided_in_this_method": false, "net_moment_μB_per_formula_unit": 5.0, "band_gap_with_spin_orbit_eV": 1.8, "dimensions_of_bonding": 3, "is_polar": false, "nearest_neighbours_Å": {"Li–Br": 2.51, "Pu–Br": 2.87, "K–Br": 3.28}, "neighbours": {"K": "5 Br (2 at 3.28, 1 at 3.33 and 2 at 3.34 Å)", "Li": "4 Br (2 at 2.51 and 2 at 2.57 Å) [LiBr₄ tetrahedron, angles 103 to 116°]", "Pu": "6 Br (2 at 2.87, 2 at 2.88 and 2 at 2.91 Å) [PuBr₆ octahedron, angles 84 to 96°]", "Br1": "2 Pu at 2.91 Å (130° apart) and 1 K at 3.33 Å", "Br2": "1 Li at 2.51 Å, 1 Pu at 2.87 Å and 1 K at 3.28 Å", "Br3": "1 Li at 2.57 Å, 1 Pu at 2.88 Å and 1 K at 3.34 Å"}, "lowest_mixture_of_other_formulas": [{"formula": "K2PuBr5", "space_group": "Pnma", "share_of_atoms": 0.5, "formation_energy_eV_per_atom": -2.038, "structure_is_by_analogy": true}, {"formula": "LiBr", "space_group": "P6_3mc", "share_of_atoms": 0.25, "formation_energy_eV_per_atom": -1.743, "structure_is_from": "the Materials Project"}, {"formula": "PuBr3", "space_group": "C2/m", "share_of_atoms": 0.25, "formation_energy_eV_per_atom": -1.983, "structure_is_from": "the Materials Project"}], "energy_above_that_mixture_meV_per_atom": 32}, "notes_on_the_results": {"notes": ["Through its 4 Br, Li shares corners with 4 Pu. Through its 6 Br, Pu shares corners with 4 Li and 2 Pu (Pu–Br–Pu 130°). That count leaves out K.", "The LiBr in the mixture lies 7 meV per atom below its usual form, which is in space group Fm-3m (COD 9008664).", "The magnetic order is undecided, since the lowest states are too close to rank with confidence.", "Occupations of the f shells' natural orbitals, out of 1 for each spin, with U = 1 eV on Pu: Pu, majority 1.00 × 3, 0.99 × 2, 0.07 × 2 and minority 0.04 × 2, 0.03, 0.02, 0.01 × 2, 0.00. These 5f orbitals are found without spin–orbit coupling, which would mix them, so the real states are combinations of them.", "The electrons with a U may settle in several states, and this is the lowest that a search found in this cell.", "The band gap is direct, at the zone-boundary point k = (0, 1, 0). Both edges of the gap belong to the majority spin. Here k is in the reciprocal axes of the conventional cell."]}, "run_times": {"relaxation_and_ground_state": ["The learned potential PET-OMat, first guess at the structure, which DFT may not use (16 atoms): 12 s on 4 vCPUs (AMD EPYC).", "r²SCAN+U single point, 9 runs (16 atoms, spin-polarised): from 32 s (12 k-points, light settings) to 2.3 min (3×3×3 k-mesh) on 4 vCPUs (Intel Xeon), summing to 9.6 min.", "r²SCAN+U single point, 6 runs (spin-polarised, light settings): from 34 s to 50 s (both of those: 32 atoms, 12 k-points) on 16 vCPUs (Intel Xeon), summing to 3.9 min.", "r²SCAN+U search for the lowest filling of the orbitals, 2 runs (16 atoms, 9 k-points, spin-polarised, light settings): 44 to 60 s each on 4 vCPUs (Intel Xeon).", "r²SCAN+U relaxation, 5 runs (spin-polarised): from 4.2 min (16 atoms, 96 k-points, 2 steps) to 11 min (32 atoms, 48 k-points, 2 steps) on 16 vCPUs (Intel Xeon), summing to 36 min.", "r²SCAN+U single point with band energies, 3 runs (16 atoms, spin-polarised): from 30 s (12 k-points, bands at 9 k-points) to 2.0 min (96 k-points, bands at 25 k-points) on 16 vCPUs (Intel Xeon), summing to 3.8 min.", "r²SCAN+U+SOC single point with band energies, 2 runs (16 atoms, 12 k-points): 3.0 min (bands at 9 k-points) and 24 min (with a search for the band edges over many further k-points) on 16 vCPUs (Intel Xeon).", "Together these used 20 vCPU-hours."]}}